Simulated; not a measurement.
{"formula": "Sr8P5H", "space_group": "I-4", "property": "effective masses", "method": {"name": "r²SCAN+rVV10 without spin–orbit coupling or phonons, as the bare bands' conductivity masses, averaged over each edge's carriers at 300 K", "program": "The DFT code and BoltzTraP2 26.3.1", "known_error": "In our tests against HSE06 with spin–orbit coupling, r²SCAN's mean masses were 8% off for the electrons of 12 semiconductors and 13% off for the holes of nine, which were mostly too light."}, "notes": ["A carrier's mass is the harmonic mean over directions.", "The distance to the next band is the least at one k-point, among the states within 0.1 eV of the edge.", "Spin–orbit coupling splits a degenerate valence top, and can make the holes' density-of-states mass lighter.", "Coordinates of k are in the reciprocal axes of the conventional cell.", "The remaining notes are on the crystal's structure and ground state.", "The gap in r²SCAN+rVV10 is typically 20 to 30% too narrow, by our tests."], "structure": {"cell": {"a": 9.172, "c": 9.235}, "sites": [["Sr", "8g", 0.0678, 0.1788, 0.3052], ["Sr", "8g", 0.0714, 0.3111, 0.9297], ["P", "2a", 0, 0, 0], ["P", "8g", 0.1317, 0.2489, 0.6188], ["H", "2c", 0, 0.5, 0.25]], "relaxed_in": "r²SCAN+rVV10", "starting_structure": "a calculated one from the Alexandria database"}, "values": {"electron_mass_mₑ": 2.0, "electron_masses_by_direction_mₑ": {"in the ab plane": 2.6, "along c": 1.4}, "electron_density_of_states_mass_mₑ": 3.1, "effective_density_of_conduction_states_at_300_K_per_cm3": 1.4e+20, "conduction_bottom_at": "zone-boundary point k = (0.5, 0.5, 0)", "distance_to_the_next_conduction_band_eV": 0.22, "hole_mass_mₑ": 1.2, "hole_masses_by_direction_mₑ": {"in the ab plane": 1.1, "along c": 1.6}, "hole_density_of_states_mass_mₑ": 2.9, "effective_density_of_valence_states_at_300_K_per_cm3": 1.2e+20, "valence_top_at": "Γ", "distance_to_the_next_valence_band_eV": 0.0}, "ground_state": {"method": "r²SCAN+rVV10", "program": "dft", "energy_above_hull_meV_per_atom": 28, "magnetic_order": "none"}, "notes_on_the_results": {"notes": ["Two bands meet at the valence top, to within 5 meV."]}, "run_times": {"this_property": ["r²SCAN+rVV10 single point with band energies, 6 runs (14 atoms, 3×3×3 k-mesh): from 8 s (bands at 42 k-points) to 30 s (bands at 320 k-points) on 16 vCPUs, summing to 2.1 min.", "r²SCAN+rVV10 single point with band energies (14 atoms, 3×3×3 k-mesh, bands at 1 k-point): 7 s on 4 vCPUs (AMD EPYC).", "BoltzTraP2, band interpolation and Boltzmann transport (14 atoms, 8 bands, 518 irreducible k-points): 16 s on 4 vCPUs (Intel Xeon).", "Together these used 35 vCPU-minutes."]}}